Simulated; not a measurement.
{"formula": "K2Hf(PO4)2", "space_group": "P-3", "property": "band gap", "method": {"name": "HSE06, without phonons or spin–orbit coupling, but for the values that name the coupling", "program": "dft"}, "notes": ["The change that spin–orbit coupling makes to the gap is from HSE06 made self-consistent with it."], "structure": {"cell": {"a": 5.154, "c": 9.026}, "sites": [["K", "2d", "1/3", "2/3", 0.3495], ["Hf", "1a", 0, 0, 0], ["P", "2d", "1/3", "2/3", 0.8069], ["O", "2d", "1/3", "2/3", 0.6396], ["O", "6g", 0.0867, 0.3599, 0.8661]], "relaxed_in": "r²SCAN", "starting_structure": "a calculated one, made by putting other elements into a structure from the Materials Project or the Crystallography Open Database and relaxing it with the learned potential PET-OMat"}, "values": {"band_gap_eV": 6.79, "gap_type": "indirect", "valence_top_at": "A", "conduction_bottom_at": "Γ", "least_direct_gap_eV": 6.84, "least_direct_gap_at": "Γ", "band_gap_with_spin_orbit_eV": 6.78, "least_direct_gap_with_spin_orbit_eV": 6.83}, "ground_state": {"method": "r²SCAN", "program": "dft", "energy_above_hull_meV_per_atom": 0, "band_gap_eV": 5.76, "band_gap_with_spin_orbit_eV": 5.75, "magnetic_order": "none"}, "notes_on_the_results": {"on_the_method": {"known_error": "In our tests on 19 crystals other than halides to which it gave over 6 eV, HSE06 missed the measured gap, mostly an edge of absorption, by 0.65 eV on average, and was usually too narrow."}}, "run_times": {"this_property": ["HSE06 single point (13 atoms, 32 k-points): 10 s on 16 vCPUs (Intel Xeon).", "HSE06+SOC single point (13 atoms, 32 k-points): 76 s on 16 vCPUs (Intel Xeon).", "Together these used 23 vCPU-minutes."]}}